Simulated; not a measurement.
{"formula": "ZrFe2", "space_group": "Fd-3m", "property": "relaxed structure and ground state", "method": {"name": "revPBE+D3", "program": "dft", "in_general": "The crystal is relaxed with density functional theory in a plane-wave PAW code, using revPBE+D3, with spin. That is revPBE, a GGA functional, with the D3(BJ) correction for dispersion forces. DFT starts from a learned potential's guess (PET-MAD or PET-OMat) where that lies near the starting structure, and from the starting structure too where the guess goes far. A few collinear magnetic orders are tried wherever a moment survives, and the relaxation keeps the starting symmetry unless such an order lowers it. All this is at 0 K, for perfectly ordered crystals, without zero-point energy, spin–orbit coupling or a Hubbard U."}, "structure": {"origin_choice": 2, "cell": {"a": 6.938}, "sites": [["Zr", "8a", 0.125, 0.125, 0.125], ["Fe", "16d", 0.5, 0.5, 0.5]], "relaxed_in": "revPBE+D3", "starting_structure": "a measured one from the Crystallography Open Database", "before_relaxation": {"space_group": "Fd-3m", "origin_choice": 2, "cell": {"a": 7.087}, "sites": [["Zr", "8a", 0.125, 0.125, 0.125], ["Fe", "16d", 0.5, 0.5, 0.5]]}}, "values": {"volume_Å3_per_atom": 13.92, "density_g_per_cm3": 8.07, "formation_energy_eV_per_atom": -0.327, "band_gap_eV": 0.0, "magnetic_order": "ferromagnetic", "net_spin_moment_μB_per_formula_unit": 2.98, "largest_atomic_spin_moment_μB": 1.83}, "measured": ["Measured at an unlisted temperature: a = 7.087 Å (Brückner et al., Physica Status Solidi 23, 475, 1967; COD 1523305). The relaxed volume is 6.2% smaller."], "notes_on_the_results": {"notes": ["Relaxed ZrFe₂: space group Fd-3m, 6 atoms in the primitive cell, 13.92 Å³ per atom, 8.07 g/cm³", "Neighbours: Zr has 12 Fe at 2.88 Å and 4 Zr at 3.00 Å. Fe has 6 Fe at 2.45 Å and 6 Zr at 2.88 Å [icosahedron].", "Formation energy: −0.327 eV per atom, from hcp Zr (space group P6_3/mmc) and ferromagnetic bcc Fe (space group Im-3m).", "Magnetism: ferromagnetic, with a net moment of 2.98 μB per formula unit (μ₀M = 0.831 T). The moments within atomic spheres, whose radii are about 0.4 of each atom's shortest bond and so grow with it, are Zr −0.38, Fe 1.83 μB. The opposed moments on Zr are too small to count in the order's name, and over 0.5 μB they would make it ferrimagnetic.", "This is the lowest state found from 12 collinear starts. On the structure relaxed from parallel spins, rougher runs with fewer k-points give the states these energies in meV per Fe, by the share of Fe–Fe pairs that are opposed: parallel, 0; 1/4 at 2.45 Å and half at 4.25 Å, +67; 1/3 at 2.45 Å and 2/3 at 4.25 Å (1.3 μB on Fe), +115; 2/3 at 2.45 Å and 2/3 at 4.25 Å (1.0 μB on Fe), +138. With each relaxed and with the full k-points, the best other state lies 58 meV per Fe higher. The list leaves out further states, from +169 up.", "Band gap (revPBE+D3): none, so it is a metal. The density of states at the Fermi level, averaged over about 0.1 eV, is 0.70 per eV per atom. Its spin polarisation is 16%, in favour of the minority spin."]}, "run_times": {"this_calculation": ["revPBE+D3 single point, 8 runs (spin-polarised): from 8 s (6 atoms, 5×5×5 k-mesh) to 29 s (12 atoms, 216 k-points, light settings) on 4 vCPUs (AMD EPYC), summing to 1.9 min.", "revPBE+D3 relaxation (6 atoms, 432 k-points, spin-polarised, 5 steps): 19 s on 4 vCPUs (AMD EPYC).", "revPBE+D3 relaxation (12 atoms, 256 k-points, spin-polarised, 6 steps): 15 s on 16 vCPUs (AMD EPYC).", "revPBE+D3 single point, 11 runs: from 7 s (6 atoms, 7×7×7 k-mesh, light settings) to 47 s (12 atoms, 256 k-points, spin-polarised, light settings) on 4 vCPUs (AMD EPYC), summing to 4.3 min.", "revPBE+D3 single point with band energies (6 atoms, 1,024 k-points, bands at 108 k-points, spin-polarised): 20 s on 4 vCPUs (AMD EPYC).", "s-dftd3, D3 dispersion energies at several volumes (6 atoms): 1 s on 4 vCPUs (Intel Xeon).", "Together these used 32 vCPU-minutes."]}}